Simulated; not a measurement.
{"title": "H* + H* → H₂(g), at two bonded surface atoms (Ga–H and Sb–H) on GaAs(110)", "sort": "recombinative desorption", "process": "epitaxy on GaAs from the vapour, or its doping, pretreatment or contamination", "equation": "H* + H* → H₂(g)", "surface": "GaAs(110): unreconstructed, and the face of cleavage rather than the usual one of growth. It is clean but for the reacting site. The site is two bonded surface atoms (Ga and Sb), which each bear H. In the equation, * marks a group on the surface.", "series": [{"series": "recombinative desorption, as the site's atoms change (reaction: H* + H* → H₂(g); crystal: GaAs; face: (110); cover of the other sites: none; site: two bonded surface atoms)", "what_changes": "the site's atoms", "here": "at two bonded surface atoms (Ga–H and Sb–H)"}, {"series": "recombinative desorption, as the reaction changes (crystal: GaAs; face: (110); cover of the other sites: none; site: two bonded surface atoms; site's atoms: Ga and Sb)", "what_changes": "the reaction", "here": "H* + H* → H₂(g), at two bonded surface atoms (Ga–H and Sb–H)"}], "method": {"slab": "The slab has 5 atomic layers, and was built at the bulk's r²SCAN+rVV10 lattice constants. Its lowest layer is held, as is the underside's ending of H. The top's reconstruction and cover were chosen, and weren't tested against others. For this record DFT relaxed all but the 24 held atoms of the slab's 74 (Ga₃₀SbAs₂₉H₁₄), in a periodic cell of 11.98 by 11.30 Å at 90° (1.35 nm²) that is 25 Å high.", "dft": "Plane-wave PAW DFT in our DFT code, with a cutoff of 510 eV (around which the plane waves fade out), a 2×2 mesh of k-points shifted from Γ by 0.5 and 0.5 of a step, Gaussian smearing of 0.02 eV and a dipole correction. Each gas is one molecule in a box, at the same cutoff. Structures were converged on r²SCAN+rVV10's own forces, to 0.03 eV/Å unless a doubt says otherwise, by our optimiser, in which a learned potential only chooses the next point. Each energy is then a single point with a search for lower electronic states, magnetic ones included. The values in HSE06-D3(BJ), rev-vdW-DF2, RPBE and ωB97M-V are such single points on r²SCAN+rVV10's structures, and not those methods' own minima or saddles. RPBE has no dispersion term, so can put a state that dispersion binds, as it does a large adsorbed molecule, far too high.", "search": "Paths were searched with the potential PET-MAD (PET-MAD-S 1.6, learned from r²SCAN without spin), with D3(BJ) added. From 1 choice of reacting atoms it relaxed 95 poses with the bonds half made, tried to climb from 1 of them to saddles, and drove the bonds from 10 other starts, and found 11 paths, repeats included. One of the lowest paths was then tried in DFT. Each saddle has a negative curvature in DFT, and was followed down on both sides. A lower path, or another reaction altogether, may exist.", "zero_point_terms": "They are harmonic, from the vibrations of 8 atoms at and around the reacting bonds, with all the others held. Each is for r²SCAN+rVV10's own states, and needn't suit a method whose value is between others.", "warnings": "The optimiser's points go through the program's interface for dynamics, which can warn of a trajectory's energy whenever the search jumps to an unrelated structure. A real change of electronic state at a given structure shows against its single point, and is then listed as a doubt."}, "known_errors": ["This sort of step missed our check against measurements. Against 6 measured barriers to the desorption of H₂ from Si, Ge and diamond, and of HCl and HBr from Ge, with zero-point terms added and the lowest of our mechanisms for each, r²SCAN+rVV10 was off by 0.33 eV on average (15% of their mean size), and too high in 4. On the same structures the error was 0.34 eV (15%) in HSE06-D3(BJ), 0.43 eV (19%) in rev-vdW-DF2, 0.49 eV (21%) in RPBE. Of 8 differences over 0.3 eV between those cases, r²SCAN+rVV10 had the right sign in 8, and was off by 0.63 eV (39%) on average. Most of the references rest on desorption peaks with an assumed prefactor, and are uncertain by about 15%. The largest misses, on diamond, are each for one mechanism. ", "In 94 random steps of this kind, a second search with two to four times the tries found a path more than 0.1 eV lower, or one with no barrier, in 6, where barriers averaged 1.0 eV. Six slower ones hadn't ended, and neither search can find a mechanism that wasn't among its routes.", "On our structures, mostly of non-metals, VASP's single points repeated 133 of r²SCAN+rVV10's barriers to 0.008 eV on average (1% of their mean size), and 159 reaction energies to 0.012 eV (1%). A finer k-mesh moved such values by under 0.01 eV on average (under 1%), and by 0.17 eV at most.", "Energies are electronic ones, extrapolated to no smearing, with no zero-point, thermal or entropy terms and no spin–orbit coupling. They hold for this slab and coverage, and the slab's size wasn't varied for this case."], "reacting_bonds": {"site_and_mechanism": "the two groups join and leave", "bonds_to_form": ["H73–H74"], "bonds_to_break": ["Ga5–H73", "Sb2–H74"]}, "outcome": "One saddle was found on the path.", "values": [{"quantity": "barrier", "definition": "The energy of the saddle less that of the surface before the step. The path itself starts 0.37 eV above the latter, and no barrier between those two was calculated.", "eV": {"r²SCAN+rVV10": 1.06, "HSE06-D3(BJ)": 1.14, "rev-vdW-DF2": 0.97, "RPBE": 0.96, "ωB97M-V": 1.34}, "agreement": "The slab's 4 methods with dispersion span 0.37 eV, or 35% of r²SCAN+rVV10's value.", "zero_point_term_to_add_eV": {"r²SCAN+rVV10": -0.06}}, {"quantity": "reverse barrier", "definition": "The energy of the saddle less that of the path's end.", "eV": {"r²SCAN+rVV10": 1.24, "HSE06-D3(BJ)": 1.31, "rev-vdW-DF2": 1.28, "RPBE": 1.33, "ωB97M-V": 1.48}, "agreement": "The slab's 4 methods with dispersion span 0.24 eV, or 19% of r²SCAN+rVV10's value.", "zero_point_term_to_add_eV": {"r²SCAN+rVV10": -0.03}}, {"quantity": "reaction energy", "definition": "The energy of the products apart less that of the surface before the step. It's negative where the step releases energy. The surface after is the lowest of 2 relaxed forms.", "eV": {"r²SCAN+rVV10": -0.11, "HSE06-D3(BJ)": -0.05, "rev-vdW-DF2": -0.27, "RPBE": -0.45, "ωB97M-V": -0.03}, "agreement": "The slab's 4 methods with dispersion agree on the sign, and span 0.24 eV, or 218% of r²SCAN+rVV10's value. RPBE, without dispersion, has the same sign as r²SCAN+rVV10.", "zero_point_term_to_add_eV": {"r²SCAN+rVV10": -0.09}}, {"quantity": "reaction energy before anything leaves", "definition": "The energy of the path's end less that of the surface before the step.", "eV": {"r²SCAN+rVV10": -0.19, "HSE06-D3(BJ)": -0.17, "rev-vdW-DF2": -0.32, "RPBE": -0.37, "ωB97M-V": -0.15}, "agreement": "The slab's 4 methods with dispersion agree on the sign, and span 0.17 eV, or 89% of r²SCAN+rVV10's value. RPBE, without dispersion, has the same sign as r²SCAN+rVV10.", "zero_point_term_to_add_eV": {"r²SCAN+rVV10": -0.03}}, {"quantity": "desorption energy of what leaves", "definition": "The energy of the products apart less that of the path's end. It includes the surface's relaxation afterwards, and no barrier to it was searched for.", "eV": {"r²SCAN+rVV10": 0.08, "HSE06-D3(BJ)": 0.11, "rev-vdW-DF2": 0.04, "RPBE": -0.09, "ωB97M-V": 0.12}, "agreement": "The slab's 4 methods with dispersion agree on the sign, and span 0.08 eV. RPBE, without dispersion, has the opposite sign to r²SCAN+rVV10.", "zero_point_term_to_add_eV": {"r²SCAN+rVV10": -0.07}}], "rate_constants": {"about": "log₁₀ of rates in s⁻¹ over one saddle at one site, by harmonic transition-state theory. Each takes its method's energies, and r²SCAN+rVV10's quantum vibrations of the atoms that the zero-point terms cover, with those under 50 cm⁻¹ raised to that. The spread is that of the methods with dispersion. It isn't the whole error, since tunnelling, other paths, anharmonic motion and the other atoms' entropy are left out. None is given where a barrier is too low for the theory, or from a molecule that the method binds by under 3kT. They haven't been checked against measurements, and aren't rates of growth or etching.", "tables": [{"of": "From the surface before the step over the saddle.", "rates": [{"celsius": 400, "log10_per_second": {"r²SCAN+rVV10": 5.5, "HSE06-D3(BJ)": 4.9, "rev-vdW-DF2": 6.1, "RPBE": 6.2, "ωB97M-V": 3.4}, "spread_in_decades": 2.7}, {"celsius": 550, "log10_per_second": {"r²SCAN+rVV10": 6.9, "HSE06-D3(BJ)": 6.4, "rev-vdW-DF2": 7.4, "RPBE": 7.4, "ωB97M-V": 5.1}, "spread_in_decades": 2.3}, {"celsius": 700, "log10_per_second": {"r²SCAN+rVV10": 7.8, "HSE06-D3(BJ)": 7.4, "rev-vdW-DF2": 8.3, "RPBE": 8.3, "ωB97M-V": 6.4}, "spread_in_decades": 1.9}]}]}, "states": {"about": "All of these are r²SCAN+rVV10's, unless a key names another method. An atom's number is its place in the cell, and a bonded neighbour is any atom within about 1.3 times the sum of the covalent radii, which at a saddle can be a mere contact. Energies count from the surface before the step, with any arriving gas far away. An imaginary wavenumber is from DFT's curvature along a direction that the optimiser's model gave, so its size is a lower limit. Stiff vibrations are the harmonic ones above 1300 cm⁻¹, of the atoms around the reacting bonds alone. A slab's gap and edges are those of the whole thin slab at its k-points, surface states and underside included, so they aren't the material's own. Those points omit Γ, so they can overstate even the slab's gap, and serve only to compare states. Where a molecule has no bound empty level, its LUMO is a state of its box. The dipole is the whole cell's, and is positive where its positive end is on top.", "in_order": [{"state": "the surface before the step", "is": "a minimum", "energy_eV": 0.0, "lengths_Å": {"H73–H74": 4.31, "Ga5–H73": 1.55, "Sb2–H74": 1.7}, "stiff_vibrations_per_cm": [1945, 1951], "bonded_neighbours_Å": {"Sb2": "H74 1.70, Ga4 2.59, Ga14 2.65, Ga5 2.69", "Ga5": "H73 1.55, As3 2.42, As17 2.46, Sb2 2.69", "H73": "Ga5 1.55", "H74": "Sb2 1.70"}, "bader_charges_e": {"Sb2": 0.01, "Ga5": 0.8, "H73": -0.35, "H74": -0.27}, "gap_eV": {"r²SCAN+rVV10": 1.8, "HSE06-D3(BJ)": 2.19}, "band_edges_from_the_vacuum_eV": {"r²SCAN+rVV10": {"highest_filled": -5.45, "lowest_empty": -3.65}, "HSE06-D3(BJ)": {"highest_filled": -5.63, "lowest_empty": -3.44}}, "dipole_e_Å": -0.09}, {"state": "the path's start", "is": "a minimum", "energy_eV": 0.37, "lengths_Å": {"H73–H74": 2.64, "Ga5–H73": 1.55, "Sb2–H74": 1.76}, "other_bonds_since_the_reactants": "Ga5–H74 formed"}, {"state": "the saddle", "is": "a saddle", "energy_eV": 1.06, "lengths_Å": {"H73–H74": 1.22, "Ga5–H73": 1.66, "Sb2–H74": 2.02}, "angles_deg": {"Ga5–H73–H74": 73, "Sb2–H74–H73": 164}, "imaginary_wavenumber_per_cm": 1076, "stiff_vibrations_per_cm": [1355, 1624], "bonded_neighbours_Å": {"Sb2": "H74 2.02, Ga4 2.60, Ga14 2.67, Ga5 2.94", "Ga5": "H73 1.66, H74 1.74, As3 2.38, As17 2.39, Sb2 2.94", "H73": "Ga5 1.66", "H74": "Ga5 1.74, Sb2 2.02"}, "bader_charges_e": {"Sb2": -0.19, "Ga5": 0.75, "H73": -0.28, "H74": -0.1}, "gap_eV": {"r²SCAN+rVV10": 1.82, "HSE06-D3(BJ)": 2.2}, "dipole_e_Å": -0.1}, {"state": "the path's end", "is": "a minimum", "energy_eV": -0.19, "lengths_Å": {"H73–H74": 0.75, "Ga5–H73": 2.7, "Sb2–H74": 3.58}, "stiff_vibrations_per_cm": [4297], "bonded_neighbours_Å": {"Sb2": "Ga4 2.59, Ga5 2.60, Ga14 2.67", "Ga5": "As3 2.40, As17 2.41, Sb2 2.60", "H73": "H74 0.75", "H74": "H73 0.75"}, "bader_charges_e": {"Sb2": -0.29, "Ga5": 0.58, "H73": 0.01, "H74": -0.01}, "gap_eV": {"r²SCAN+rVV10": 1.75, "HSE06-D3(BJ)": 2.13}, "dipole_e_Å": -0.06}, {"state": "the surface after the step", "is": "a minimum", "bonded_neighbours_Å": {"Sb2": "Ga5 2.59, Ga4 2.59, Ga14 2.68", "Ga5": "As3 2.40, As17 2.41, Sb2 2.59"}, "bader_charges_e": {"Sb2": -0.28, "Ga5": 0.56}, "gap_eV": {"r²SCAN+rVV10": 1.74, "HSE06-D3(BJ)": 2.12}, "band_edges_from_the_vacuum_eV": {"r²SCAN+rVV10": {"highest_filled": -5.46, "lowest_empty": -3.73}, "HSE06-D3(BJ)": {"highest_filled": -5.64, "lowest_empty": -3.52}}, "dipole_e_Å": -0.11}, {"state": "the leaving gas", "is": "a molecule of H₂", "lengths_Å": {"H73–H74": 0.74}, "stiff_vibrations_per_cm": [4430], "bonded_neighbours_Å": {"H73": "H74 0.74", "H74": "H73 0.74"}, "bader_charges_e": {"H73": 0.0, "H74": 0.0}, "homo_lumo_gap_eV": {"r²SCAN+rVV10": 10.91, "HSE06-D3(BJ)": 11.49}}]}, "structures": {"about": "Positions in Å of the reacting groups and the atoms that hold them, with the vacuum along +z. The slab is periodic in its plane, so two bonded atoms may be printed a cell apart. The minima and saddles are r²SCAN+rVV10's.", "the path's start": "Sb2 3.93 1.10 15.69; As3 7.98 1.16 15.51; Ga4 1.81 2.37 14.86; Ga5 6.46 3.02 15.32; Ga14 3.96 -0.11 13.31; As17 6.05 4.19 13.23; H73 6.15 3.85 16.58; H74 4.82 2.37 14.85", "the saddle": "Sb2 3.99 1.09 15.75; As3 8.02 1.10 15.52; Ga4 1.90 2.37 14.89; Ga5 6.33 2.72 15.05; Ga14 4.03 -0.03 13.33; As17 5.98 4.18 13.19; H73 5.91 3.58 16.40; H74 5.03 2.76 16.20", "the path's end": "Sb2 3.99 1.11 15.74; As3 8.03 1.15 15.49; Ga4 1.92 2.40 14.87; Ga5 6.07 2.41 14.89; Ga14 3.99 -0.07 13.35; As17 6.00 4.18 13.25; H73 6.48 4.23 16.85; H74 5.88 3.85 17.08"}, "run_times": ["relaxations with the learned potential PET-MAD and D3(BJ) (74 atoms): 26 s on 8 vCPUs (AMD EPYC).", "search for the step's paths with the learned potential PET-MAD and D3(BJ) (74 atoms): 1,603 s on 16 vCPUs (AMD EPYC).", "r²SCAN+rVV10 relaxation in our DFT code, with the learned potential PET-MAD choosing the steps, 3 runs (72 to 74 atoms): 87 to 137 s each on 16 vCPUs (AMD EPYC, Intel Xeon).", "r²SCAN+rVV10 single point in our DFT code, with a search for lower electronic states, 7 runs (72 to 74 atoms): 117 to 629 s each on 16 vCPUs (AMD EPYC, AMD EPYC 9755, Intel Xeon, Intel Xeon 6975P-C).", "r²SCAN+rVV10 search for saddles and their ends in our DFT code, with the learned potential PET-MAD choosing the steps (74 atoms): 577 s on 16 vCPUs (Intel Xeon).", "r²SCAN+rVV10 relaxation of a molecule in our DFT code, with the learned potential PET-MAD choosing the steps (2 atoms): 21 s on 8 vCPUs (AMD EPYC).", "r²SCAN+rVV10 single point of a molecule in our DFT code, with a search for lower electronic states (2 atoms): 24 s on 8 vCPUs (AMD EPYC).", "rev-vdW-DF2 single point of a molecule in our DFT code, with a search for lower electronic states (2 atoms): 13 s on 8 vCPUs (AMD EPYC).", "RPBE single point of a molecule in our DFT code, with a search for lower electronic states (2 atoms): 6 s on 8 vCPUs (AMD EPYC 9755).", "HSE06-D3(BJ) single point of a molecule in our DFT code, with a search for lower electronic states (2 atoms): 11 s on 8 vCPUs (AMD EPYC).", "ωB97M-V single point of a molecule in our DFT code, with a search for lower electronic states (2 atoms): 49 s on 8 vCPUs (AMD EPYC 9755).", "rev-vdW-DF2 single point in our DFT code, with a search for lower electronic states (74 atoms): 158 s on 16 vCPUs (Intel Xeon).", "RPBE single point in our DFT code, with a search for lower electronic states (74 atoms): 137 s on 16 vCPUs (AMD EPYC 9755).", "HSE06-D3(BJ) single point in our DFT code, with a search for lower electronic states (74 atoms): 625 s on 16 vCPUs (AMD EPYC).", "ωB97M-V single point in our DFT code, with a search for lower electronic states (74 atoms): 2,774 s on 16 vCPUs (AMD EPYC).", "rev-vdW-DF2 single points on 3 structures in our DFT code, with a search for lower electronic states (74 atoms): 461 s on 16 vCPUs (AMD EPYC).", "RPBE single points on 3 structures in our DFT code, with a search for lower electronic states (74 atoms): 365 s on 16 vCPUs (Intel Xeon 6975P-C).", "HSE06-D3(BJ) single points on 3 structures in our DFT code, with a search for lower electronic states (74 atoms): 2,117 s on 16 vCPUs (AMD EPYC).", "ωB97M-V single points on 3 structures in our DFT code, with a search for lower electronic states (74 atoms): 8,634 s on 16 vCPUs (Intel Xeon).", "r²SCAN+rVV10 force constants by finite differences in our DFT code, 4 runs (72 to 74 atoms): 581 to 1,487 s each on 16 vCPUs (AMD EPYC, AMD EPYC 9755, Intel Xeon).", "r²SCAN+rVV10 force constants by finite differences in our DFT code (2 atoms): 31 s on 8 vCPUs (AMD EPYC)."]}